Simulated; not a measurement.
{"defect": "a dangling bond on Si, backed by three O", "passivant": "H", "place": "3.1 Å into the amorphous SiO₂ from interface 1, Si(001) under SiO₂", "stack": "SiO₂ on Si(001)", "series": ["one dangling bond's passivants (at H139, a dangling bond on Si, backed by three O) in a stack of SiO₂ on Si(001), by the passivant", "H on the dangling bonds in a stack of SiO₂ on Si(001)"], "model": "The clean cell has 258 atoms and is 12.2 × 12.2 Å in the plane. It repeats 18 Å of Si and 12 Å of amorphous SiO₂, with no vacuum. In the plane the Si has r²SCAN's lattice constant (a = 5.444 Å). The film is one small, fully bonded network of about 2.3 g/cm³, which stands in for the glass. The channel's atoms with one, two and three bonds to O number 2, 6 and 2 at interface 1, and 4, 5 and 2 at interface 2. The cell is one of 48 networks that were annealed by switching bonds under a model of springs, with six H atoms on chosen sorts of site. The learned potential PET-MAD relaxed the lowest, and r²SCAN chose among eight for a low energy, a clean gap, a small field in the channel and a usual density. The cell was aged until 47 anneals and pushes with PET-MAD proposed nothing that r²SCAN put 0.01 eV lower. r²SCAN then relaxed its atoms and its period. A real interface has many local structures, and this is only one.", "method": "Plane-wave PAW DFT in our DFT code, with waves that fade out about a cutoff of 510 eV and end at 561, the one k-point (¼, ¼, ¼) and 0.01 eV of Gaussian smearing. The meta-GGA r²SCAN and the screened hybrid HSE06 each relaxed all the atoms, at a fixed lattice. The learned potential PET-MAD, which knows no charge, relaxed 12 starts of the bare defect and 12 with the passivant, and proposed their forms. Rough neutral single points, and then the relaxed states' orbitals, suggested which charges could be stable with the Fermi level between about -1.6 and 2.7 eV on HSE06's scale below. No charge past ±4 was tried, nor past ±2 in a cell that differs from the clean one only by an O atom or an added H. r²SCAN relaxed the likeliest forms, and any that were built by rule, with the charge +1, 0 or −1 when bare and 0 with the passivant. In each charge that the passivated one held, it also relaxed any new form among the lowest two that another learned potential found from those forms and 32 or more distortions. HSE06 relaxed the lowest of them, and further starts. Each charge's lowest state was then solved again with a free spin and a search for lower electronic states. A charge counts only if it stays at the defect, and its periodic images are removed by this study's own solution of Komsa and Pasquarello's model for layered dielectrics. The single points are only of the charges that HSE06 holds. So small a cell can't show a shallow level. A layer's band edges are calculated apart, in the same functional on a k-mesh, and lined up by the potential at its inner atoms. They are the bulk material's, and lack a thin layer's confinement, though a monolayer's are those of the lone sheet. A crystal's have r²SCAN's shift from spin–orbit coupling, which nothing else has, and a glass's lie in the tails of its bands. No energy has vibrations or temperature.", "known_errors": "Against 10 measured activation energies of H₂'s reaction with dangling bonds and of the H's loss, with zero-point terms, HSE06 was 0.35 eV off on average (16% of their size). That missed our marks, but beat predicting no change between like cases. The others' mean misses were: HISS 0.36 eV (17%), r²SCAN 0.39 eV (18%). At the Si and Ge of a channel, its barriers counted from H₂ in the gas were on average 0.33 eV too low (21%), and its energies to free an H atom 0.48 eV too high (18%). Some of the measured barriers count from H₂ dissolved in the oxide, which could move that first error by 0.1 eV (6%) either way. Those are all in Si, SiGe, SiC or SiO₂, and no other material's, passivant's or step's energy was checked. r²SCAN's anharmonic X–H stretches were on average 2.6% from 12 measured ones, some of them on free surfaces. That failed our check, as it did no better between like cases than predicting no change. Against 10 measured levels of dangling bonds at Si and SiC under SiO₂, HSE06 was 0.58 eV off on average (28% of the gap). That failed our check, as it did no better between like cases than predicting no change. On Si its +1/0 levels were on average 0.31 eV too low (28%), and its 0/−1 levels 0.13 eV too high (12%). On SiC those of a C adatom over a second-layer C, which may not be the measured centre, were 2.01 eV too high (62%). Against 46 measured levels of main-group defects in bulk crystals, placed in the middle of such stacks' channels, HSE06 gave a value for 43, and was 0.13 eV off on average (7% of the gap). That missed our marks, but beat predicting no change between like cases. Against 24 measured levels of transition metals placed likewise, HSE06 was 0.18 eV off on average (13% of the gap). That passed our check. Against 9 measured levels in insulators, which are less surely assigned, HSE06 gave a value for 7, and was 0.54 eV off on average (8% of the insulator's calculated gap), mostly too low. That missed our marks, but beat predicting no change between like cases. Against 36 measured valence offsets at insulators, HSE06 was 0.73 eV off on average (36% of their size), mostly too low. That missed our marks, but beat predicting no change between like cases. HSE06's isotropic hyperfine couplings were a median of 22% from 9 measured ones. That missed our marks, but beat predicting no change between like cases. This stack's HSE06 barrier for holes from Si into amorphous SiO₂, as a mean over its interfaces, is 0.74 eV (17%) under the median of 4 laboratories' measurements. This stack's HSE06 barrier for electrons from the valence edge of Si into amorphous SiO₂, as a mean over its interfaces, is 0.49 eV (12%) under the median of 2 laboratories' measurements. A 4×4 k-mesh moved r²SCAN's formation energies of seven defects by up to 0.03 eV (about 1%) in a stack on Si that is 12 Å wide, and a Si vacancy's by 0.18 eV (about 5%) in one of 11 Å. The search for forms had one round unless the method says two, and it can miss a lower one, above all in a glass. After one round, a harder search put some charge over 0.1 eV lower in r²SCAN in 18 of 70 random defects, by 0.55 eV on average (19% of those formation energies) and up to 1.3. After two, a third round did so in 8 of 50 others, by 0.47 eV on average (23% of those formation energies) and up to 1.0. A state with fewer than two unpaired electrons had our DFT code's light search for lower electronic states, and its standard one lowered none of 180 such states. In 139 defects, VASP's r²SCAN levels on the same structures differed by 0.02 eV on average (0.8% of the first layer's HSE06 gap). In 73 cases drawn at random, a wider search from another seed found a passivated form over 0.1 eV lower in r²SCAN for 21, by up to 3.44 eV (74% of its binding energy). In 69 cases, VASP's r²SCAN binding energy on the same structures differed by 0.03 eV on average (0.5%).", "notes": ["The passivated site is the clean stack's own, which was built round this H.", "In each charge the search preferred forms in which the passivant stays as a cap on that atom. One with other bonds can be lower.", "The lone interstitial: In HSE06's charge +1 it brings the new bond O223–H259. In HSE06's charge −1 it brings the new bonds O140–Si149 and H141–H259. In HSE06's charge −1 one of the stack's own H atoms has left its bond (O140–H141) to form H₂, which makes another defect. Its energy and levels include that reaction.", "Bare: The defect may have further levels in its own layer's wider gap, since a charge whose orbital lies in the bands of Si can't be kept on it here.", "Bare: At a level outside the gap of Si, one of the two charges would in time give its carrier to those bands. It stays at the defect here, since this thin cell's gap is wider or its own atoms hold it.", "With the passivant: No other charge was run, as no form had an orbital at the defect that could take one in that range. This cell can't show a shallow level.", "With the passivant: The defect may have further levels in its own layer's wider gap, since a charge whose orbital lies in the bands of Si can't be kept on it here.", "The interstitial H that some binding energies count from isn't at the named place in every charge. In HSE06 its charge +1 lies 5.7 Å into the amorphous SiO₂ and its charge −1 lies 5.5 Å into the amorphous SiO₂."], "conventions": "Edges, levels and orbitals count from each functional's own valence edge of Si, where that layer comes nearest to the bare defect, though a lone interstitial inside that layer counts from the edge at its own place. A built-in field makes that edge vary with depth, which moves any energy that changes the charge. A binding energy is what it takes to remove the passivant, and a reaction energy is negative where passivation gives energy off. An energy at an edge or at mid-gap has the Fermi level there in Si, and each defect in its lowest held charge. Atoms keep their numbers in the clean stack, added ones follow those, and z runs across the layers. Each near atom is at its periodic image nearest the defect, so a bond may cross the cell's edge. An IAO charge is an atom's charge in our DFT code's intrinsic atomic orbitals.", "band_edges_eV": {"HSE06": {"Si": {"valence": 0.0, "conduction": 1.13}, "amorphous SiO₂": {"valence": -3.65, "conduction": 3.82}}, "HISS": {"Si": {"valence": 0.0, "conduction": 1.41}, "amorphous SiO₂": {"valence": -4.15, "conduction": 4.39}}, "TASK": {"Si": {"valence": 0.0, "conduction": 1.0}, "amorphous SiO₂": {"valence": -3.45, "conduction": 5.05}}, "r²SCAN": {"Si": {"valence": 0.0, "conduction": 0.76}, "amorphous SiO₂": {"valence": -3.07, "conduction": 3.3}}, "G₀W₀ from HSE06, in the bulk crystal, on HSE06's scale, with no like correction to the defect's levels": {"known_error": "G₀W₀'s edges aren't shown to be better than the hybrids'. It has no vertex terms or vibrations, its gap of Si is 1.41 eV, or 26% over the 1.12 measured at room temperature, and a start from r²SCAN made seven crystals' gaps 6 to 15% narrower.", "Si": {"valence": -0.55, "conduction": 0.86}}}, "binding_energy_eV": {"against a free H atom": {"with both in charge 0": {"HSE06": 4.29, "HISS": 4.35, "r²SCAN": 4.29}, "at the valence edge": {"HSE06": 4.03, "HISS": 3.92, "r²SCAN": 4.29}, "at mid-gap": {"HSE06": 4.29, "HISS": 4.35, "r²SCAN": 4.29}, "at the conduction edge": {"HSE06": 4.29, "HISS": 4.35, "r²SCAN": 4.29}}, "against interstitial H, as found at one place 2.3 Å into the amorphous SiO₂": {"at the valence edge, where HSE06 gives that the charge +1": {"HSE06": 2.7, "r²SCAN": 3.23}, "at mid-gap, where HSE06 gives that the charge +1": {"HSE06": 3.52, "r²SCAN": 3.47}, "at the conduction edge, where HSE06 gives that the charge −1": {"HSE06": 3.26, "r²SCAN": 3.09}}}, "reaction_energy_at_mid-gap_eV": {"exchanging atoms with H₂ molecules": {"HSE06": -2.02, "HISS": -2.08, "r²SCAN": -1.96}}, "effect on the gap of Si": {"bare, it has a deep level in the gap; with the passivant, it is neutral across the gap": ["HSE06", "HISS"], "bare, it is neutral across the gap; with the passivant, it is neutral across the gap": ["r²SCAN"]}, "lowest_held_charges_as_the_Fermi_level_rises_through_that_gap": {"bare": {"HSE06": ["+1", "0"], "HISS": ["+1", "0"], "TASK": ["0"], "r²SCAN": ["0"]}, "passivated": {"HSE06": ["0"], "HISS": ["0"], "r²SCAN": ["0"]}}, "charge_transition_levels_eV": {"bare": {"+1/0": {"HSE06": 0.26, "HISS": 0.43, "TASK": -0.47, "r²SCAN": -0.15}, "0/−1": {"HSE06": 1.52, "HISS": 1.89, "TASK": 1.5, "r²SCAN": 1.3}}, "passivated": "No deep level was found."}, "agreement_of_the_functionals": {"spread_of_the_binding_energy_at_mid-gap": "0.06 eV, or 1% of HSE06's binding energy", "all_give_the_reaction_with_the_elements_one_sign": true, "all_give_one_effect_on_the_gap": false}, "bare_at_mid-gap_in_HSE06": [{"charge": "0", "net_spin_moment_mu_B": 1, "atoms": [{"atom": "Si138", "bonds_angstrom": {"O241": 1.62, "O177": 1.626, "O176": 1.65}, "bond_angles_degrees": [107.8, 108.0, 110.8], "iao_charge": 1.4, "iao_charge_in_the_clean_stack": 1.56}], "largest_move_of_a_host_atom_angstrom": {"within 5 Å": 0.02, "beyond": 0.01}, "hirshfeld_spins": {"Si138": 0.72}, "hyperfine_couplings_MHz": [{"atom": "Si138", "isotope": "Si-29", "isotropic": -1276.7, "principal_values": [-1395.9, -1217.4, -1216.9]}, {"atom": "O241", "isotope": "O-17", "isotropic": -103.3, "principal_values": [-119.1, -96.1, -94.8]}, {"atom": "O177", "isotope": "O-17", "isotropic": -98.4, "principal_values": [-112.1, -92.1, -91.0]}, {"atom": "O176", "isotope": "O-17", "isotropic": -78.4, "principal_values": [-100.7, -67.8, -66.8]}], "localised_orbitals": [{"eV": -0.97, "spin": "up", "filling": 1.0, "share_on_the_near_atoms": 0.77, "largest_shares": {"Si138": 0.51, "O176": 0.08}}], "included_correction_for_periodic_images_eV": 0.0}], "passivated_in_HSE06": [{"charge": "0", "net_spin_moment_mu_B": 0, "atoms": [{"atom": "Si138", "bonds_angstrom": {"H139": 1.461, "O241": 1.616, "O177": 1.621, "O176": 1.642}, "bond_angles_degrees": [108.1, 108.2, 109.7, 109.7, 110.2, 111.0], "iao_charge": 1.56, "iao_charge_in_the_clean_stack": 1.56}, {"atom": "H139", "bonds_angstrom": {"Si138": 1.461}, "iao_charge": -0.15, "iao_charge_in_the_clean_stack": -0.15}], "distances_across_the_defect_angstrom": {"Si138–H139": 1.46}, "largest_move_of_a_host_atom_angstrom": {"within 5 Å": 0.01, "beyond": 0.0}, "included_correction_for_periodic_images_eV": 0.0, "near_atoms_angstrom": {"Si138": [0.67, 0.19, 0.23], "H139": [-0.67, -0.19, -0.23], "O241": [1.42, -1.09, 0.86], "O177": [0.56, 1.34, 1.37], "O176": [1.52, 0.81, -1.03], "H141": [-0.38, -3.25, 0.23], "Si148": [1.81, 2.3, -1.64], "O140": [-1.08, -3.14, 0.87], "O256": [-1.52, 1.74, -2.65], "Si157": [1.54, 2.12, 2.38], "O207": [0.41, 3.15, -1.61], "Si167": [2.44, -1.94, 1.75], "O182": [-0.46, -0.38, -3.54], "O247": [-2.01, 2.95, -0.41], "Si166": [-1.21, 3.06, -1.81], "O183": [0.29, -2.78, -2.7], "O208": [3.06, 2.06, 1.8], "O232": [2.84, 3.08, -0.66], "O253": [3.93, -1.39, 1.46]}}], "hydrogen's_vibrations_in_r²SCAN": {"charge": "0", "stretches_with_only_that_bond's_atoms_moving_per_cm": [{"bond": "Si138–H139", "length_angstrom": 1.46, "with_H": {"harmonic": 2344, "anharmonic_fundamental": 2280}, "with_D": {"harmonic": 1687, "anharmonic_fundamental": 1653}}], "harmonic_modes_of_its_H_with_all_other_atoms_held_per_cm": [814, 839, 2307], "their_zero_point_energy_eV": {"H": 0.245, "D": 0.174}}, "run_times": ["r²SCAN relaxation in our DFT code, 29 runs (257 to 259 atoms): 66 to 1,741 s each on 16 vCPUs (AMD EPYC, AMD EPYC 9755, Intel Xeon, Intel Xeon 6975P-C, Intel Xeon Platinum 8488C).", "search of the defect's forms with the learned potential PET-MAD, 4 runs (257 to 259 atoms): 223 to 494 s each on 16 vCPUs (AMD EPYC, Intel Xeon).", "r²SCAN single point with a search for lower states in our DFT code, 5 runs (257 to 258 atoms): 100 to 190 s each on 16 vCPUs (AMD EPYC).", "r²SCAN rough single points on the proposed forms in our DFT code, 8 runs (257 to 259 atoms): 17 to 226 s each on 16 vCPUs (AMD EPYC, Intel Xeon).", "HSE06 relaxation in our DFT code, 4 runs (258 to 259 atoms): 17 to 42 s each on one H100.", "HSE06 single point with a search for lower states in our DFT code, 5 runs (257 to 258 atoms): 34 to 40 s each on one H200.", "HSE06 relaxation in our DFT code, 4 runs (257 to 258 atoms): 13 to 23 s each on one H200.", "HISS single point with a search for lower states in our DFT code, 5 runs (257 to 258 atoms): 52 to 60 s each on one H200.", "TASK single point with a search for lower states in our DFT code, 2 runs (257 atoms): 14 to 22 s each on one H200.", "TASK single point with a search for lower states in our DFT code, 2 runs (257 to 258 atoms): 103 to 149 s each on 16 vCPUs (AMD EPYC).", "relaxations with a learned potential, and not DFT, 7 runs (258 to 259 atoms): 8 to 26 s each on one shared H100.", "r²SCAN displacements of hydrogen in our DFT code (258 atoms): 308 s on 16 vCPUs (AMD EPYC).", "r²SCAN relaxation in our DFT code, 8 runs (258 to 259 atoms): 12 to 31 s each on one H100.", "r²SCAN single point with a search for lower states in our DFT code, 4 runs (259 atoms): 11 to 14 s each on one H100.", "HSE06 single point with a search for lower states in our DFT code, 3 runs (259 atoms): 34 to 38 s each on one H100."]}